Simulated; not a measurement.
{"formula": "CuGaO2", "space_group": "R-3m", "property": "point defect", "of": {"defect": "interstitial H"}, "method": {"name": "DD-RSH-CAM supercell at one k-point, with the atoms held where r²SCAN left them after a search in PBEsol, and corrected for its size", "program": "VASP 6.6.1, with our DFT code for the band gap and the permittivities, and pydefect 0.10.1 for the correction", "known_error": "Hydrogen's levels were 0.13 eV from measured ones on average in eight semiconductors."}, "notes": ["Charges from +1 to −1 were calculated, in a supercell of 80 atoms whose images lie 10.3 Å apart. There, at one mean-value k-point, away from Γ, VASP relaxed eleven defect structures with PBEsol, and then, with r²SCAN, the best at each charge that the defect held. A relaxation stops, often at its first step in the second functional, once it is predicted to gain under 4 meV more in the first or 8 meV in the second, and that gain is counted. One that runs out of steps may have up to 50 meV left. The size correction (after Kumagai and Oba) uses a static permittivity of 6.9 to 11.3 by axis.", "Only its likeliest places were calculated, so a lower one may have been missed. Only the nearest neighbours are listed, so longer bonds may be left out.", "The remaining notes are on the crystal's structure and ground state.", "r²SCAN puts Cu's and Ag's filled d levels too high, so such a compound's gap is typically 0.8 to 1.5 eV too narrow, and can close."], "structure": {"cell": {"a": 2.966, "c": 17.149}, "sites": [["Cu", "3a", 0, 0, 0], ["Ga", "3b", 0, 0, 0.5], ["O", "6c", 0, 0, 0.1079]], "relaxed_in": "r²SCAN", "starting_structure": "a calculated one from the Materials Project"}, "values": {"host_band_gap_eV": 3.18, "stable_charges": [1, 0, -1], "transition_levels": [{"charges": "+1/0", "above_valence_band_eV": 0.68, "below_conduction_band_eV": 2.5}, {"charges": "0/-1", "above_valence_band_eV": 3.04, "below_conduction_band_eV": 0.14}]}, "ground_state": {"method": "r²SCAN", "program": "our DFT code", "energy_above_hull_meV_per_atom": 0, "magnetic_order": "none"}, "notes_on_the_results": {"notes": ["VASP then ran DD-RSH-CAM on three of the defect's structures and on the perfect cell, with the atoms held. Those are the states that were stable in r²SCAN or might become so, and the hybrid hasn't tested any other charge. The valence-band top is the perfect cell's highest level, moved by r²SCAN's step from its k-point to the true top, and the gap of 3.2 eV is DD-RSH-CAM's by our DFT code. DD-RSH-CAM's share of exact exchange falls from 100% at short range to 18% at long range, which is the inverse of the crystal's electronic permittivity, and is half way between at 0.3 Å. In our tests DD-RSH-CAM gives Cu₂O its measured gap, but makes those of CuCl, CuBr and CuI 0.5 to 0.8 eV too wide.", "As the Fermi level rises through the gap, the defect's charge goes from +1 to 0, then −1. (+1/0) lies 0.68 eV above the valence-band top and 2.50 eV below the conduction-band bottom. (0/−1) lies 3.04 eV above the valence-band top and 0.14 eV below the conduction-band bottom.", "Counting from the valence-band top, the study from r²SCAN's energies, in HSE06's gap of 2.5 eV, has (+1/0) at 1.17 eV; (0/−1) at 2.33 eV. That puts (+1/0) 1.28 eV and (0/−1) 0.12 eV below HSE06's conduction-band bottom.", "At a charge of +1, it has 3 Cu at 1.70 Å. At a charge of 0, with one unpaired electron and 64% of the atoms' spin on three Cu, it has 3 Cu at 1.70 Å. At a charge of −1, it has 3 Cu at 1.70 Å."]}, "run_times": {"this_property": ["Our DFT code, r²SCAN DFPT permittivity and Born charges with their ground state (4 atoms, 432 k-points, further k-points of its own for the field's response): 43 s on 4 vCPUs (AMD EPYC 7R43).", "Our DFT code, RPA@r²SCAN dielectric matrix at one q-point with its ground state (4 atoms, 16 k-points, 391 empty bands, 150 eV screening cutoff): 3 s on 4 vCPUs (AMD EPYC).", "Our DFT code, DD-RSH-CAM single point (4 atoms, 432 k-points): 26 s on 16 vCPUs (AMD EPYC).", "Our DFT code, DD-RSH-CAM's screened stand-in single point with band energies (4 atoms, 432 k-points, bands at 2 k-points): 34 s on 16 vCPUs (AMD EPYC).", "Our DFT code, r²SCAN single point (4 atoms, 256 k-points): 2 s on 4 vCPUs (AMD EPYC).", "Our DFT code, HSE06 single point with band energies (4 atoms, 432 k-points, bands at 2 k-points): 19 s on 16 vCPUs (AMD EPYC).", "Our DFT code, r²SCAN single point with band energies (4 atoms, 400 k-points, bands at 4 k-points): 3 s on 4 vCPUs (AMD EPYC).", "Our DFT code, r²SCAN DFPT Γ-point phonons, permittivity and Born charges with their ground state (4 atoms, 432 k-points, further k-points of its own for the field's response): 21 s on 4 vCPUs (AMD EPYC).", "pydefect, finite-size charge corrections, 13 runs: 2 to 3 s each on 4 vCPUs, summing to 33 s.", "Its runs, timed or not, include those on the perfect crystal, and the semilocal search for the defect's structures."]}}